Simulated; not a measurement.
{"formula": "Bi3AlO6", "space_group": "Cmc2_1", "property": "refractive index and optical absorption", "method": {"name": "r²SCAN with spin–orbit coupling, by independent particles, with the shift that would give HSE06's gap without the coupling, and without excitons, local fields or phonons", "program": "dft", "known_error": "In our tests it missed 15 measured gaps of compounds of Tl, Pb or Bi by 0.4 eV on average, mostly too low, and eight refractive indices were 4% too high."}, "notes": ["Each transition is smeared by 0.1 eV, which limits how well an onset is placed.", "The remaining notes are on the crystal's structure and ground state.", "With spin–orbit coupling a gap in r²SCAN is usually too narrow, so it needn't be nearer the real one than the gap without."], "values": {"refractive_index_at_long_wavelengths": 2.39, "electronic_permittivity": 5.71, "refractive_index_at_589_nm": 2.53, "refractive_index_at_589_nm_by_polarisation": {"along a": 2.55, "along b": 2.51, "along c": 2.53}, "birefringence_at_long_wavelengths": 0.034, "birefringence_at_589_nm": 0.039, "abbe_number": 12, "onset_of_direct_absorption_at_1_per_μm_eV": 3.29, "onset_above_band_gap_eV": 0.12, "onset_of_direct_absorption_at_10_per_μm_eV": 3.49, "direct_absorption_at_589_nm_per_μm": 0, "efficiency_of_an_ideal_solar_cell_0.5_μm_thick_by_direct_absorption_percent": 2.2}, "structure": {"cell": {"a": 9.378, "b": 11.701, "c": 5.452}, "sites": [["Bi", "4a", 0, 0.1037, 0], ["Bi", "8b", 0.1919, 0.385, -0.0128], ["Al", "4a", 0, 0.3031, 0.5457], ["O", "4a", 0, 0.2757, 0.2302], ["O", "4a", 0, 0.4387, 0.6909], ["O", "8b", 0.1574, 0.2461, 0.6876], ["O", "8b", 0.1538, 0.028, 0.2508]], "relaxed_in": "r²SCAN", "starting_structure": "a calculated one from the Alexandria database"}, "ground_state": {"method": "r²SCAN", "program": "dft", "energy_above_hull_meV_per_atom": 84, "magnetic_order": "none"}, "notes_on_the_results": {"notes": ["Every transition is moved up by 0.67 eV, which without the coupling would make the least direct gap 4.02 eV, as in HSE06. The coupling narrows r²SCAN's least direct gap by 0.74 eV, to 2.61 eV, which the shift makes 3.29 eV. It narrows r²SCAN's band gap by 0.54 eV, and the same change turns the 3.70 eV in HSE06 into 3.16 eV.", "The polarisations' onsets lie close together: their spread, from where one reaches 1 per μm to where all do, is 0.01 eV.", "Up to 10 eV, the mean ε₂, smoothed, has peaks of 5.7 at 4.1 eV and 7.0 at 5.2 eV.", "Sunlight (AM1.5G) offers 1.2 mA/cm² above the band gap of 3.16 eV, of which a film 500 nm thick on a mirror, with no reflection at its front, absorbs 0.8 by direct transitions. With only the radiative loss of a perfect absorber with that gap, a film's efficiency would be 2.2%.", "Without the coupling, by the same functional and shift, absorption would reach 1 per μm at 4.02 eV, which is 0.32 eV above its band gap of 3.70 eV; the index at 589 nm would be 2.41; the Abbe number would be 17.7; a film's efficiency would be 0.0%.", "The remaining notes are on the crystal's structure and ground state.", "Without spin–orbit coupling, a wide gap in r²SCAN of an oxide of Bi is typically within about 10% of the measured edge of absorption."]}, "run_times": {"this_property": ["r²SCAN single point (20 atoms, 32 k-points): 10 s on 4 vCPUs (AMD EPYC).", "HSE06 single point with band energies (20 atoms, 16 k-points, bands at 3 k-points): 57 s on 16 vCPUs (AMD EPYC).", "r²SCAN+SOC single point with band energies (20 atoms, 32 k-points, with a search for the band edges over many further k-points): 5.9 min on 16 vCPUs (AMD EPYC).", "r²SCAN+SOC single point with independent-particle optics (20 atoms, 64 k-points, 1,728-point k-mesh for the optics, 126 empty bands): 24 min on 32 vCPUs (AMD EPYC).", "r²SCAN single point with independent-particle optics (20 atoms, 64 k-points, 1,728-point k-mesh for the optics, 63 empty bands): 4.5 min on 16 vCPUs (AMD EPYC).", "r²SCAN single point with independent-particle optics (20 atoms, 54 k-points, 63 empty bands): 7.8 min on 4 vCPUs (AMD EPYC).", "Together these used 17 vCPU-hours."]}}